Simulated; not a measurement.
{"formula": "Cd5TeS4", "space_group": "I-4m2", "property": "pair of antisites", "of": {"defect": "Cd and Te on each other's sites", "ends_as": "another defect, in which an exchanged atom lies far from the site that it was given", "charge": 0}, "method": {"name": "r²SCAN+rVV10 supercell, relaxed in a fixed cell", "program": "dft", "known_error": "It wasn't checked against measurement; in our tests larger cells changed it by up to 0.52 eV, and may change it by more where the two atoms aren't neighbours or leave their sites."}, "notes": ["Two nearby atoms of unlike elements, from among Cd and Te, were exchanged in a supercell of 90 atoms that repeats every 12.8 Å, and all atoms were relaxed in the fixed cell.", "Only the neutral defect was calculated, though in a crystal with a gap a charged one may cost less.", "An element's sites are numbered in the order in which the structure lists them.", "The values leave out spin–orbit coupling.", "The remaining notes are on the crystal's structure and ground state.", "Without spin–orbit coupling, a narrow gap in r²SCAN+rVV10 of a compound of Sb, Te, Hg or Tl can be too wide as well as too narrow.", "With spin–orbit coupling a gap in r²SCAN+rVV10 is usually too narrow, so it needn't be nearer the real one than the gap without."], "caution": "The crystal's structure or ground state is in some doubt; see the notes after the results.", "values": {"energy_to_exchange_two_nearby_atoms_eV": 3.04}, "structure": {"cell": {"a": 4.256, "c": 29.538}, "sites": [["Cd", "2a", 0, 0, 0], ["Cd", "4e", 0, 0, 0.1896], ["Cd", "4e", 0, 0, 0.4056], ["Te", "2c", 0, 0.5, 0.25], ["S", "4f", 0, 0.5, 0.0472], ["S", "4f", 0, 0.5, 0.6418]], "relaxed_in": "r²SCAN+rVV10", "starting_structure": "a calculated one from the Materials Project"}, "ground_state": {"method": "r²SCAN+rVV10", "program": "dft", "energy_above_hull_meV_per_atom": 23, "magnetic_order": "none"}, "notes_on_the_results": {"notes": ["The cheapest pair is Cd2–Te (2.78 Å), whose exchange takes 3.04 eV.", "The exchanged Cd ends 1.6 Å from the site that it was given, so the energy is that of what the swap turns into, and not of a plain pair of antisites. The distances that shorten by 0.4 Å or more, to under 3.6 Å, are 1 Cd–Te from 4.26 to 2.83 Å, 1 Cd–Te from 4.26 to 3.02 Å, 1 Cd–Cd from 4.26 to 3.11 Å and 2 Cd–Te from 4.12 to 3.46 Å. In all, 1 Te and 2 Cd move by 0.8 to 1.6 Å.", "The crystal's gap in r²SCAN+rVV10 is 0.90 eV, and the swap leaves no level deep in it, and no free electrons or holes.", "A learned potential (PET-OMat) gave DFT its first guess, and found no other low minimum by pushing the atoms around this pair, leaving aside any in which it goes back. Further pairs were relaxed only with that potential, which puts Cd1–Te (7.69 Å) and Cd3–Te (5.06 Å) higher, though it can misrank them.", "The remaining notes are on the crystal's structure and ground state.", "Learned potentials relaxed some other structures of this formula and put them higher, and DFT didn't calculate them, so one may still be lower."]}, "run_times": {"this_property": ["The learned potential PET-OMat, relaxations of a supercell with an antisite pair (90 atoms, 3 defect positions): 1.8 min on 16 vCPUs (AMD EPYC).", "r²SCAN+rVV10 relaxation in a fixed cell, 2 runs (90 atoms, 9 k-points, 6 steps): 2.0 to 2.4 min each on 16 vCPUs (Intel Xeon).", "r²SCAN+rVV10 single point, 3 runs (90 atoms): from 73 s to 2.4 min (both of those: 9 k-points, spin-polarised) on 16 vCPUs, summing to 5.2 min.", "r²SCAN+rVV10 single point (10 atoms, 81 k-points): 14 s on 4 vCPUs (Intel Xeon 6975P-C).", "Together these used 3.0 vCPU-hours.", "Its runs, timed or not, include those on the perfect crystal."]}}